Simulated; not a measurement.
{"formula": "Ag2GaBSe4", "space_group": "I-4", "property": "self-trapping of a carrier as a small polaron", "of": {"carrier": "hole"}, "method": {"name": "r²SCAN supercell at one k-point, searched from several distortions in PBEsol, with the carrier's self-interaction avoided by taking its energy from an orbital of the distorted, neutral cell and its forces from a run with a twentieth of it", "program": "VASP 6.6.1, with our DFT code for the permittivities", "known_error": "In 34 cases in oxides and halides, of which only three were free holes, it agreed with measurement on whether a carrier traps itself."}, "notes": ["A starting distortion around a single atom was calculated for Se and Ag, and for no other element.", "Only a few of the crystal's bonds and sites were distorted, so a trap elsewhere isn't ruled out.", "The remaining notes are on the crystal's structure and ground state.", "r²SCAN puts Cu's and Ag's filled d levels too high, so such a compound's gap is typically 0.6 to 1.1 eV too narrow, and can close."], "values": {"trapping_energy_eV": 0.0}, "structure": {"cell": {"a": 5.883, "c": 10.154}, "sites": [["Ag", "2a", 0, 0, 0], ["Ag", "2c", 0, 0.5, 0.25], ["Ga", "2b", 0, 0, 0.5], ["B", "2d", 0, 0.5, 0.75], ["Se", "8g", 0.1935, 0.2786, 0.6366]], "relaxed_in": "r²SCAN", "starting_structure": "a calculated one from the Alexandria database"}, "ground_state": {"method": "r²SCAN", "program": "our DFT code", "energy_above_hull_meV_per_atom": 29, "magnetic_order": "none"}, "notes_on_the_results": {"notes": ["The supercell has 48 atoms, and its images lie 10.6 Å apart. In that cell, at one mean-value k-point, away from Γ, VASP relaxed five starting distortions with PBEsol, in which none bound the hole, and then the likeliest of them with r²SCAN. In r²SCAN, at that k-point, the undistorted cell's highest filled orbital is 60% on Se and 38% on Ag, counting only what lies within spheres about the atoms.", "No self-trapped hole was found. From the likeliest starting structure it spread too far to count as localised in both functionals, even when the forces that it exerts on the atoms were artificially increased. So the trapping energy is given as 0. A large polaron, wider than the cell, isn't ruled out."]}, "run_times": {"this_property": ["Our DFT code, r²SCAN single point (8 atoms, 4×4×4 k-mesh): 5 s on 4 vCPUs (AMD EPYC 9R45).", "Our DFT code, r²SCAN DFPT Γ-point phonons, permittivity and Born charges with their ground state (8 atoms, 128 k-points, 432-point k-mesh for the density and further k-points of its own for the field's response): 77 s on 16 vCPUs (AMD EPYC).", "pydefect, finite-size charge corrections: 3 s on 4 vCPUs (AMD EPYC)."]}}